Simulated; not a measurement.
{"material": "amorphous Si₄₈Ba₂₉Nb₂₃ oxide", "family": "optical oxide films and glasses", "design": {"base": "Si", "second": "Nb", "second_percent": 23, "third": "Ba", "third_percent": 29, "fourth": null, "fourth_percent": 0}, "nominal_atomic_percent": {"Ba": 10.27, "Nb": 8.14, "O": 64.6, "Si": 16.99}, "method": "One cell of this glass, which learned potentials quenched from the melt and DFT then relaxed. One cell's values scatter about the glass's. Springs kept the hot anions from pairing. So fast a quench leaves more disorder than a real glass has, and the composition may really crystallise or unmix. VASP then calculated the cells in r²SCAN+rVV10 at one k-point, without spin. A cell counts as relaxed if no force is over 0.15 eV/Å. A learned potential proposes how the ions follow a strain or a field, and directions in which it slides are pinned. That can leave one cell's modulus a fifth too high. The moduli are Voigt's averages, an upper bound. Neighbours are counted within 1.32 times the cation's usual distance to its three nearest anions, and their means are over the cations. The mean bond length averages each kind of bond's median. The formation energy is from the elements' crystals and molecules, whose runs had their own cutoff and k-meshes, with no correction. The electrons' responses are plain r²SCAN's. The spectrum is of independent electrons on a finer mesh, with the empty bands raised by HSE06's shift. Tauc's line is fitted where α is 30,000 to 200,000 per cm, and no gap is given where it ends well below the cells' lowest transitions. The index is at 633 nm, from ε∞ in a finite field, with that spectrum's dispersion.", "check_against_measurements": {"summary": "Against measurements on dense films and bulk glasses of oxides and oxynitrides, this method's mean error, and its root-mean-square error in a change, were: density 1% low and 5% (45 cases); Young's modulus 18% low and 21% (29 cases); index 1% high and 3% (34 cases); dielectric constant κ 3% low and 37% (76 cases); Tauc gap 13% low and 23% (31 cases, and 1 with no value). Over amorphous materials of all sorts, they were 1% high and 2% for 50 bond lengths, and 1% high and 13% for 53 coordination numbers. No formation energy or thermal conductivity was compared.", "properties": {"density": {"bar": "met", "least_change_taken_as_resolved": "12%"}, "Young's modulus": {"bar": "missed, with an error in a change of 21% (23% among films), against a bar of 11% and 64% for predicting no change", "least_change_taken_as_resolved": "26%"}, "refractive index": {"bar": "missed, with an error in a change of 4.1% among films, against a bar of 3.5% and 19% for predicting no change", "least_change_taken_as_resolved": "7%"}, "dielectric constant κ": {"bar": "missed, with an error in a change of 37% (45% among films), against a bar of 15% and 90% for predicting no change", "least_change_taken_as_resolved": "57%"}, "Tauc gap": {"bar": "missed, with an error in a change of 23%, against a bar of 9% and 39% for predicting no change", "least_change_taken_as_resolved": "26%"}, "mean bond length": {"bar": "missed, with an error in a change of 2.7% among films, against a bar of 2% and 22% for predicting no change", "least_change_taken_as_resolved": "4%"}, "mean coordination number": {"bar": "missed, with an error in a change of 13% (15% among films), against a bar of 10% and 69% for predicting no change", "least_change_taken_as_resolved": "17%"}}}, "atoms_in_the_cell": {"Ba": 10, "Nb": 8, "O": 64, "Si": 17}, "density_g_per_cm3": 3.992, "youngs_modulus_gpa": 58.263, "mean_coordination": 5.543, "mean_bond_length_angstrom": 2.215, "formation_energy_ev_per_atom": -3.083, "bulk_modulus_gpa": 46.403, "shear_modulus_gpa": 22.57, "failures": [], "structure_from_the_learned_potential": {"cubic_cell_side_angstrom": 11.489, "positions_angstrom": {"Ba": [[6.179, 9.291, 1.312], [4.613, 7.965, 5.303], [3.208, 10.301, 9.247], [9.469, 4.615, 8.713], [11.148, 10.271, 0.045], [1.864, 2.926, 9.804], [0.466, 5.89, 2.34], [10.598, 0.529, 6.508], [9.153, 2.202, 1.718], [6.536, 11.447, 5.0]], "Nb": [[3.341, 1.959, 6.546], [7.518, 1.588, 9.803], [4.062, 3.886, 1.259], [8.206, 7.624, 3.661], [5.916, 7.243, 9.232], [0.329, 7.716, 7.779], [2.654, 0.529, 1.222], [1.623, 4.691, 6.552]], "O": [[5.913, 9.248, 9.665], [3.926, 0.81, 4.872], [10.99, 6.775, 9.445], [2.812, 2.455, 0.836], [5.007, 4.399, 4.106], [1.645, 6.258, 7.578], [5.17, 3.693, 11.114], [2.816, 5.043, 11.416], [1.782, 0.373, 11.146], [0.302, 5.133, 5.04], [11.291, 0.381, 9.148], [9.335, 4.353, 5.897], [10.862, 2.766, 10.419], [9.795, 2.29, 4.235], [9.643, 6.557, 4.437], [9.641, 4.915, 1.834], [4.499, 0.145, 0.927], [6.273, 0.314, 9.059], [4.656, 5.758, 1.392], [9.018, 6.211, 11.072], [5.279, 2.055, 6.503], [1.255, 8.836, 8.845], [6.535, 5.51, 9.792], [7.952, 7.115, 1.852], [6.815, 6.325, 4.504], [3.054, 1.054, 8.081], [5.53, 10.057, 7.162], [6.771, 2.891, 8.478], [5.232, 2.504, 1.983], [9.021, 11.047, 4.706], [1.644, 0.996, 5.765], [9.348, 8.683, 10.194], [1.98, 0.68, 3.021], [4.494, 7.254, 10.698], [7.839, 2.248, 6.103], [6.659, 0.225, 2.41], [2.835, 4.391, 2.744], [2.457, 10.142, 4.78], [3.058, 3.656, 7.482], [9.487, 8.935, 3.183], [4.923, 7.08, 7.825], [10.164, 8.853, 7.698], [0.396, 3.717, 7.438], [2.25, 10.013, 1.38], [6.914, 8.867, 3.997], [2.567, 7.42, 1.062], [0.879, 8.364, 5.952], [6.644, 1.278, 0.032], [2.628, 3.377, 5.105], [11.019, 7.695, 0.536], [3.006, 5.861, 5.095], [8.041, 10.154, 8.297], [10.451, 6.351, 6.963], [4.18, 8.731, 2.725], [9.122, 1.846, 8.598], [6.432, 4.444, 6.319], [10.159, 11.291, 2.18], [7.133, 4.941, 0.878], [1.54, 8.271, 3.298], [9.1, 0.767, 10.748], [7.731, 7.584, 8.459], [7.564, 3.784, 4.02], [11.434, 10.237, 4.299], [7.851, 3.35, 10.624]], "Si": [[1.128, 9.193, 4.608], [2.703, 8.658, 2.146], [6.458, 4.78, 4.706], [9.953, 10.489, 3.547], [6.616, 4.369, 10.939], [3.623, 6.419, 0.304], [8.851, 8.774, 8.607], [10.279, 1.44, 9.738], [6.413, 10.289, 8.461], [6.555, 2.933, 6.909], [5.805, 1.093, 1.397], [8.528, 5.74, 1.086], [3.39, 4.55, 4.263], [8.731, 3.131, 4.995], [10.192, 7.324, 10.737], [2.441, 0.286, 4.538], [10.329, 5.619, 5.564]]}}, "structure_relaxed_by_dft": {"cubic_cell_side_angstrom": 11.46, "positions_angstrom": {"Ba": [[6.141, 9.209, 1.252], [4.613, 7.974, 5.312], [3.152, 10.333, 9.343], [9.439, 4.598, 8.694], [11.104, 10.258, 0.048], [1.939, 2.998, 9.851], [0.465, 5.908, 2.344], [10.55, 0.522, 6.492], [9.119, 2.184, 1.682], [6.483, 11.418, 4.93]], "Nb": [[3.327, 1.942, 6.566], [7.514, 1.582, 9.728], [4.155, 3.895, 1.392], [8.187, 7.592, 3.646], [5.883, 7.236, 9.203], [0.325, 7.696, 7.76], [2.622, 0.575, 1.255], [1.628, 4.678, 6.564]], "O": [[5.867, 9.256, 9.619], [3.903, 0.813, 4.853], [10.967, 6.77, 9.418], [2.89, 2.474, 0.95], [4.96, 4.325, 3.916], [1.657, 6.25, 7.58], [5.13, 3.679, 11.119], [2.85, 5.037, 11.453], [1.714, 0.492, 11.17], [0.318, 5.093, 5.033], [11.287, 0.344, 9.119], [9.3, 4.314, 5.858], [10.868, 2.759, 10.394], [9.793, 2.251, 4.204], [9.617, 6.509, 4.413], [9.627, 4.886, 1.834], [4.461, 0.144, 0.899], [6.228, 0.359, 8.959], [4.69, 5.784, 1.444], [9.006, 6.166, 11.036], [5.26, 1.989, 6.521], [1.254, 8.846, 8.794], [6.502, 5.514, 9.798], [7.951, 7.102, 1.818], [6.774, 6.258, 4.381], [3.057, 1.068, 8.124], [5.532, 10.009, 7.087], [6.808, 2.944, 8.416], [5.33, 2.461, 1.988], [8.962, 11.004, 4.7], [1.634, 0.994, 5.799], [9.3, 8.653, 10.17], [1.91, 0.662, 3.049], [4.511, 7.272, 10.721], [7.801, 2.218, 6.044], [6.66, 0.129, 2.33], [2.75, 4.425, 2.732], [2.434, 10.114, 4.821], [3.077, 3.653, 7.477], [9.491, 8.889, 3.187], [4.874, 7.024, 7.812], [10.12, 8.823, 7.663], [0.402, 3.719, 7.47], [2.246, 10.012, 1.326], [6.909, 8.828, 4.011], [2.576, 7.42, 1.086], [0.835, 8.305, 5.916], [6.627, 1.237, 11.429], [2.626, 3.361, 5.105], [10.987, 7.685, 0.539], [3.052, 5.848, 5.101], [8.015, 10.161, 8.295], [10.419, 6.311, 6.949], [4.156, 8.771, 2.754], [9.144, 1.852, 8.544], [6.321, 4.386, 6.185], [10.106, 11.26, 2.172], [7.12, 4.892, 0.895], [1.508, 8.297, 3.272], [9.092, 0.765, 10.685], [7.682, 7.587, 8.412], [7.543, 3.714, 3.941], [11.389, 10.248, 4.312], [7.814, 3.324, 10.588]], "Si": [[1.099, 9.181, 4.607], [2.689, 8.68, 2.142], [6.41, 4.714, 4.575], [9.908, 10.455, 3.542], [6.579, 4.345, 10.918], [3.638, 6.415, 0.345], [8.813, 8.765, 8.582], [10.293, 1.434, 9.695], [6.376, 10.285, 8.406], [6.525, 2.911, 6.853], [5.807, 1.034, 1.342], [8.511, 5.71, 1.084], [3.35, 4.537, 4.239], [8.711, 3.091, 4.946], [10.158, 7.305, 10.711], [2.413, 0.285, 4.554], [10.307, 5.579, 5.546]]}}, "run_times": ["melt and quench on the learned potential PET-MAD-S 1.6 (with VASP's single points, to correct its pressure), 6 runs (96 to 101 atoms): 7,395 to 8,312 s each on 4 vCPUs (AMD EPYC).", "r²SCAN+rVV10 relaxation in VASP, 6 runs (96 to 101 atoms): 372 to 4,023 s each on 16 vCPUs (AMD EPYC, Intel Xeon).", "r²SCAN response to a field in VASP, 4 runs (99 to 101 atoms): 1,097 to 2,994 s each on 16 vCPUs (AMD EPYC, Intel Xeon).", "r²SCAN response to a field in VASP (again, by damped steps, as the Born charges had missed their sum rule) (99 atoms): 2,328 s on 16 vCPUs (Intel Xeon).", "r²SCAN+rVV10 force constants in VASP, 4 runs (99 to 101 atoms): 609 to 949 s each on 16 vCPUs (AMD EPYC, Intel Xeon).", "r²SCAN+rVV10 elastic constants in VASP, 6 runs (96 to 101 atoms): 736 to 2,060 s each on 16 vCPUs (AMD EPYC, Intel Xeon).", "HSE06 levels in VASP, 4 runs (99 to 101 atoms): 222 to 356 s each on 16 vCPUs (AMD EPYC, Intel Xeon).", "r²SCAN optical spectrum in VASP, 4 runs (99 to 101 atoms): 771 to 1,338 s each on 16 vCPUs (AMD EPYC, Intel Xeon)."]}